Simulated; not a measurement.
{"formula": "ZnS2O6·6H2O", "space_group": "P-1", "property": "orbital make-up of the electronic states", "method": {"name": "r²SCAN+rVV10, with Löwdin's projections of the states", "program": "our DFT code", "known_error": "In our tests on 61 crystals, our DFT code and VASP agreed within 0.05 eV on a centre and 1 point on a share nine times in ten, but another choice of orbitals often changes a share by 10 to 60% of itself, and typically moves a centre by 0.1 eV, or by 0.3 for an early metal's d and 0.7 for a metal's p."}, "notes": ["Our DFT code projects the states on free atoms' orbitals, made orthogonal by Löwdin's method, and our own script averages over energy, so counts and shares are approximate.", "A shell's centre is the mean energy of the middle 80% of its filled states, over all its element's atoms, and its marks are the means around their 10% and 90% points. Its count includes its share of the bonds, so a formally empty shell has one too.", "In our tests against measurement (in arXiv:1505.05245 and arXiv:2007.11150), r²SCAN put the d states of Zn and Cd 1.6 to 3.2 eV too high.", "Energies are from the valence-band top, and states are counted down to −12 eV, or −17 for Zn 3d. A shell may have gaps between its marks, so its centre is a mean and needn't be a level. Weight in a distant band can pull a mark far out, and the centre too.", "The shares of the highest filled and the lowest empty state are means over any states that are degenerate with them. Those within 0.3 eV can differ, since a flatter band nearby can outweigh that state.", "The remaining notes are on the crystal's structure and ground state.", "In a crystal of molecules, the gap in r²SCAN+rVV10 was typically 35 to 45% narrower than by G₀W₀ in our tests."], "caution": "Some of these results are doubtful; see the notes after them.", "values": {"filled_shells": {"Zn 3d": {"electrons_per_atom": 10.0, "centre_eV": -2.87, "lower_mark_eV": -4.7, "upper_mark_eV": -0.6}, "H 1s": {"electrons_per_atom": 0.3, "centre_eV": -6.7, "lower_mark_eV": -7.7, "upper_mark_eV": -3.9}, "S 3p": {"electrons_per_atom": 1.8, "centre_eV": -6.45, "lower_mark_eV": -11.0, "upper_mark_eV": -3.0}, "O 2p": {"electrons_per_atom": 5.0, "centre_eV": -3.17, "lower_mark_eV": -7.0, "upper_mark_eV": -0.5}}, "shares_within_0.3_eV_of_the_valence_band_top_percent": {"O 2p": 72, "Zn 3d": 22, "S 3p": 1, "the rest": 4}, "shares_within_0.3_eV_of_the_conduction_band_bottom_percent": {"H 1s": 30, "O 2p": 13, "S 3p": 9, "the rest": 47}, "shares_of_the_highest_filled_state_percent": {"O 2p": 71, "Zn 3d": 25, "the rest": 3}, "shares_of_the_lowest_empty_state_percent": {"H 1s": 35, "O 2p": 10, "S 3p": 8, "the rest": 48}}, "structure": {"cell": {"a": 6.299, "b": 6.761, "c": 6.663, "alpha": 101.69, "beta": 94.69, "gamma": 95.03}, "sites": [["Zn", "1a", 0, 0, 0], ["H", "2i", 0.075, 0.4121, 0.1732], ["H", "2i", 0.1919, 0.8467, 0.301], ["H", "2i", 0.1709, 0.6652, 0.8417], ["H", "2i", 0.193, 0.0797, 0.3963], ["H", "2i", 0.2977, 0.1402, 0.8044], ["H", "2i", 0.4017, 0.156, 0.0277], ["S", "2i", 0.5057, 0.5461, 0.3547], ["O", "2i", 0.0354, 0.6956, 0.8953], ["O", "2i", 0.123, 0.9679, 0.2899], ["O", "2i", 0.2919, 0.6023, 0.3065], ["O", "2i", 0.3031, 0.0695, 0.9183], ["O", "2i", 0.3248, 0.285, 0.6048], ["O", "2i", 0.4421, 0.6333, 0.7871]], "relaxed_in": "r²SCAN+rVV10", "starting_structure": "a calculated one from the Materials Project"}, "ground_state": {"method": "r²SCAN+rVV10", "program": "our DFT code", "energy_above_hull_meV_per_atom": 34, "magnetic_order": "none"}, "notes_on_the_results": {"notes": ["What a shell has below the lowest energy that is counted, as in the 2s bands of N, O and F, is left out, so its count can be short. That limit may run through a band here, so the marks and centres of S 3p may depend on it.", "The rest of the states lies in shells that aren't named, such as most elements' outer s, or in no orbital, as between the atoms. At the conduction-band bottom it is so large that the named shells are a poor description. Most metals' empty p shells aren't projected on, so their neighbours' counts and shares take in part of that weight."]}, "run_times": {"this_property": ["Our DFT code, r²SCAN+rVV10 single point with density of states (27 atoms, 4×4×4 k-mesh, 9×9×9 k-mesh for the density of states): 72 s on 16 vCPUs (Intel Xeon)."]}}